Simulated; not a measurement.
{"formula": "MgV6O5F19", "space_group": "P1", "property": "altermagnetism and spin splitting", "method": {"name": "r²SCAN+U+rVV10 (U = 1 eV on V)", "program": "dft", "known_error": "Its classing of a given order agreed with a second analysis for all 137 antiferromagnets in our tests, so it is as sure as the calculated order and structure."}, "notes": ["In the calculated order, spins are opposed in all of the V4–V5 pairs at 4.97 Å and in all of the V5–V6 pairs at 4.99 Å. An element's sites are numbered as they come in the structure. The real crystal's pattern can be another.", "The remaining notes are on the crystal's structure and ground state.", "In our tests on five chlorides and bromides, the gap in r²SCAN with a U was up to 1.5 eV too narrow. We have tested no fluoride, whose gap may be several eV too narrow.", "r²SCAN+U+rVV10 can choose the wrong magnetic order, or give one to a crystal that really has none.", "A U can give moments to a compound with one d electron that really has none, as it does the metal SrVO₃, and VO₂, whose ions really pair."], "caution": "The crystal's structure or ground state is in some doubt; see the notes after the results.", "structure": {"cell": {"a": 5.129, "b": 5.267, "c": 14.445, "alpha": 79.51, "beta": 89.72, "gamma": 89.41}, "sites": [["Mg", "1a", -0.0042, -0.0017, 0.0034], ["V", "1a", 0.2896, 0.8223, 0.8006], ["V", "1a", 0.288, 0.5543, 0.4861], ["V", "1a", 0.3056, 0.1326, 0.1744], ["V", "1a", 0.7438, 0.6149, 0.1702], ["V", "1a", 0.7729, 0.028, 0.4809], ["V", "1a", 0.7748, 0.3155, 0.7919], ["O", "1a", 0.4492, 0.4177, 0.1798], ["O", "1a", 0.4553, 0.7909, 0.5085], ["O", "1a", 0.5337, 0.6365, 0.8288], ["O", "1a", 0.5437, 0.9182, 0.1904], ["O", "1a", 0.953, 0.0685, 0.7804], ["F", "1a", 0.0551, 0.5743, 0.7779], ["F", "1a", 0.0616, 0.2266, 0.4538], ["F", "1a", 0.0562, 0.8457, 0.1383], ["F", "1a", 0.149, 0.4288, 0.5941], ["F", "1a", 0.1409, 0.0656, 0.2802], ["F", "1a", 0.1586, 0.789, 0.9253], ["F", "1a", 0.2993, 0.1806, 0.043], ["F", "1a", 0.3519, 0.5674, 0.3668], ["F", "1a", 0.3454, 0.9319, 0.6826], ["F", "1a", 0.4457, 0.1265, 0.8269], ["F", "1a", 0.5641, 0.3077, 0.5102], ["F", "1a", 0.6391, 0.4481, 0.6811], ["F", "1a", 0.6493, 0.0805, 0.367], ["F", "1a", 0.7024, 0.7553, 0.0427], ["F", "1a", 0.8299, 0.2769, 0.9272], ["F", "1a", 0.8443, 0.9261, 0.5983], ["F", "1a", 0.8595, 0.5601, 0.2822], ["F", "1a", 0.9387, 0.3418, 0.1346], ["F", "1a", 0.9714, 0.734, 0.452]], "relaxed_in": "r²SCAN+U+rVV10 (U = 1 eV on V)", "starting_structure": "a calculated one from the Materials Project"}, "values": {"is_altermagnet": false, "largest_spin_moment_within_a_sphere_μB": 0.73}, "ground_state": {"method": "r²SCAN+U+rVV10", "program": "dft", "energy_above_hull_meV_per_atom": 60, "magnetic_order": "antiferromagnetic"}, "notes_on_the_results": {"notes": ["It isn't an altermagnet, since a translation takes one spin's atoms to the other's, which makes the two spins' bands the same at every k-point. None of the orders that were searched is one.", "The remaining notes are on the crystal's structure and ground state.", "Another structure of this formula, one from the Materials Project in space group P1 too but with its atoms arranged differently, lies 21 meV per atom below the crystal."]}}